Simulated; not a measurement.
{"formula": "Rb2CuCoBr6", "space_group": "P-1", "property": "refractive index and optical absorption", "method": {"name": "r²SCAN+U+rVV10 by independent particles, moved to HSE06's gap, without excitons, local fields, phonons or spin–orbit coupling", "program": "dft", "known_error": "We have no test on magnets, and in our tests on 54 other crystals with direct gaps over 1.2 eV, it missed the refractive index measured below the gap by 3% on average."}, "notes": ["HSE06 can hold up moments and open a false gap in a compound that is really a metal, as many with one d electron or a mixed valence are.", "The onsets share the error of HSE06's gap. In our tests on 44 magnetic insulators of 3d metals, HSE06 missed the measured gap, mostly an edge of absorption, by 0.7 eV on average, and was usually too wide.", "Coordinates of k are in the reciprocal axes of the conventional cell.", "The remaining notes are on the crystal's structure and ground state.", "The crystal's structure is within 0.1 Å of space group I4/m.", "r²SCAN binds monovalent Cu in halides too weakly against divalent Cu and the metal, by 0.3 to 0.5 eV for each Cu atom in our tests against measurement. So it makes the real CuCl, CuBr and CuI unstable, and halides with less Cu too stable.", "r²SCAN+U+rVV10 can choose the wrong magnetic order, or give one to a crystal that really has none.", "With a U, an order of the d orbitals can distort a crystal far more than it really does."], "caution": "Some of these results are doubtful; see the notes after them.", "values": {"refractive_index_at_long_wavelengths": 2.2, "electronic_permittivity": 4.82, "refractive_index_at_589_nm": 2.48, "refractive_index_at_589_nm_by_polarisation": {"at 32° from a": 2.36, "at 32° from b": 2.43, "perpendicular to the ab plane": 2.71}, "birefringence_at_long_wavelengths": 0.291, "birefringence_at_589_nm": 0.351, "abbe_number": null, "onset_of_direct_absorption_at_1_per_μm_eV": 1.76, "onset_above_band_gap_eV": 0.24, "onset_of_direct_absorption_at_10_per_μm_eV": 1.88, "direct_absorption_at_589_nm_per_μm": 17, "efficiency_of_an_ideal_solar_cell_0.5_μm_thick_by_direct_absorption_percent": 23.2}, "structure": {"cell": {"a": 7.093, "b": 7.119, "c": 7.47, "alpha": 118.34, "beta": 117.93, "gamma": 90.09}, "sites": [["Rb", "2i", 0.25, 0.7489, 0.4996], ["Cu", "1a", 0, 0, 0], ["Co", "1e", 0.5, 0.5, 0], ["Br", "2i", 0.1937, 0.7167, 0.9958], ["Br", "2i", 0.2765, 0.2743, 0.5529], ["Br", "2i", 0.2838, 0.1959, 0.0014]], "relaxed_in": "r²SCAN+U+rVV10 (U = 2.3 eV on Co)", "starting_structure": "a calculated one from the Alexandria database"}, "ground_state": {"method": "r²SCAN+U+rVV10", "program": "dft", "energy_above_hull_meV_per_atom": 30, "magnetic_order": "ferrimagnetic", "kind_of_order_is_decided_in_this_method": false}, "notes_on_the_results": {"notes": ["Every transition is moved up by 0.99 eV, which makes the least direct gap 1.76 eV, as in HSE06. The band gap in HSE06 is 1.52 eV, and without phonons nothing is absorbed between the two.", "The transition across r²SCAN+U+rVV10's least direct gap, at a point near k = (0.01, 0.41, −0.19), is weak: its Kane energy 2|p|²/m is 0.46 eV, as a mean over polarisations. The first transition at that point whose mean Kane energy is 1 eV or more lies 2.15 eV higher.", "Some polarisation reaches 1 per μm at 1.76 eV, and at 1.92 eV all of them do, a spread of 0.16 eV. The first polarisation lies at 16° from a and the last perpendicular to the ab plane, 90° apart.", "Up to 9 eV, the mean ε₂, smoothed by 0.1 eV, has peaks of 4.8 at 2.3 eV and 2.8 at 4.1 eV.", "Light of 589 nm lies above the direct gap, so the index there is the real part of a complex one, which we haven't tested and which can change fast with the wavelength. The mean index doesn't rise from 656 nm to 486, where it is 2.87 and 1.66, so it has no Abbe number.", "Sunlight (AM1.5G) offers 28.2 mA/cm² above the band gap of 1.52 eV, of which a film 500 nm thick on a mirror, with no reflection at its front, absorbs 20.7 by direct transitions. With only the radiative loss of a perfect absorber with that gap, a film's efficiency would be 23.2%. That is as uncertain as the absorption near the edge.", "The shift exceeds the gap that it corrects, so the strength of the absorption near the edge is uncertain. Where that absorption is strong, the index is uncertain too, even at long wavelengths. In a magnet one shift for all transitions is crude, and those within an ion's own shell, which colour many such crystals, are missing.", "The remaining notes are on the crystal's structure and ground state.", "The crystal's relaxation moved far from the starting structure.", "The crystal's relaxation began in space group I4/mmm with 10 atoms in the primitive cell, and didn't keep that symmetry.", "The magnetic order is undecided, since the lowest states are too close to rank with confidence.", "The gap depends on the order: in r²SCAN+U+rVV10 and on the same k-points, another state, with opposed spins and no net moment, has a gap that is 0.23 eV wider.", "The crystal has moments on Cu, which has no U, and in our tests on such compounds the gap in r²SCAN+U+rVV10 was typically a third of HSE06's."]}, "run_times": {"this_property": ["HSE06 single point with band energies, 2 runs (10 atoms, 3×3×3 k-mesh, spin-polarised): 52 s (bands at 11 k-points) and 61 s (bands at 1 k-point) on 16 vCPUs (Intel Xeon).", "r²SCAN+U+rVV10 single point with independent-particle optics (10 atoms, 180 k-points, 90-point k-mesh for the optics, 105 bands, k·p interpolation between the k-points, spin-polarised): 66 s on 16 vCPUs (Intel Xeon).", "r²SCAN+U+rVV10 single point with independent-particle optics (10 atoms, 180 k-points, 1 k-point for the optics, 21 empty bands, spin-polarised): 2.6 min on 16 vCPUs (Intel Xeon).", "Together these used 90 vCPU-minutes."]}}